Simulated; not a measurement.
{"film": "amorphous Ga–Zn oxide (Ga:Zn = 2:1)", "defect": "an oxygen vacancy", "method": "Plane-wave PAW DFT in VASP 6.6.1, with the potentials In_d, Ga_d_GW, Zn, O and H, at 450 eV, in a periodic amorphous cell of about 72 metal atoms, made self-consistent at the one k-point (¼, ¼, ¼). Each run begins with a rough one in PBEsol, which in a charged cell gives a BRMIX warning, as it starts from neutral atoms. Every run is a single point at a structure that r²SCAN relaxed in our DFT code, in a cell that a learned potential had quenched. A defect's structure is a minimum from a search about one site. It needn't be the lowest there, nor its charge the stable one. The cell has one defect for about 100 O, and a uniform background cancels any charge. Its O are matched to the perfect film's by the least movement, which also names any vacant site, and a distance from the defect is from the nearest of that site and its H. The O K edge is the absorption of X-rays by one O's 1s electron, in the dipole approximation, as the mean of three polarisations. The cell is made self-consistent, without spin, with a whole 1s electron or half of one taken from that O and from the cell, in the meta-GGA r²SCAN or LAK. With that density held, the empty levels are found at four special k-points. A line's energy is its level, plus the cost in total energy of the whole hole in the same functional, plus one constant for each method, which puts crystalline ZnO's highest peak at 537.6 eV, the median of seven published spectra, which span 1.1 eV. Lines are Gaussians, 1 eV wide at half height, and there are no vibrations or excitations of a second electron. Everything is for 528 to 548 eV. The edge is where the cross-section first reaches 0.25 Mb, the mean energy is weighted by it, and a peak is a maximum that stands out by 3% of the highest. An initial-state shift is the depth of r²SCAN's 1s level with no hole, less the mean in the perfect cell. For that, the levels of the half of the atoms that lie furthest from the defect are aligned with the perfect cell's. The O is the hydroxyl's, or at a vacancy the one within 4 Å whose level the vacancy changes most, up or down. It's compared with the O at the same site of the perfect film. A film's spectrum would be the mean over all its O. In, Ga and Zn count as bonded to O within 2.65, 2.35 and 2.5 Å, and to H within 2.45, 2.2 and 2.25, and H to O within 1.3.", "film's_making": "The film is modelled by 8 cubic, periodic and stoichiometric cells of 168 atoms, with no surface and no hydrogen of their own. A learned potential cooled each from a melt, at 10 K/ps from 1,900 to 700 K, at no pressure. r²SCAN relaxed the cells to zero pressure, though a cube keeps a shear stress of about 1 GPa, and aged them: it put a vacancy (neutral, and +2) or a proton at each O, or a hydride beside each metal atom, relaxed, undid that and relaxed again, and kept any form that was over 0.04 eV lower with no O–O or metal–metal bond. A wider search can still find lower ones. A sputtered or ALD film isn't made so, and its structure may differ.", "known_errors": "At three sites in r²SCAN with a whole hole, a 3×3×3 mesh in place of the four k-points changed the cross-section by 1% on average, and moved the edge and peaks by at most 0.1 eV, though a faint peak can come or go. No larger cell was tried, and no second code has repeated a spectrum.", "lab_check": "Six measured peaks of crystalline β-Ga₂O₃, In₂O₃ and Mg(OH)₂ were compared with our nearest ones. On the scale that we had fixed beforehand, from the highest peaks of ZnO and MgO, r²SCAN's with a whole hole were 1.0 eV off on average, or 30% of the peaks' spacing, which misses our bar of 15%. That matched different peaks of MgO, so after seeing the spectra we set the scale here on ZnO alone. On it the miss is 0.5 eV (15%) with a whole hole in either functional, which is no fresh test. Half a hole does as well on the oxides, but gives no separate first peak in the hydroxide. The heights weren't checked, and we found no measured spectrum of a film like these or of a defect.", "series": "O K edges: oxygen vacancies in amorphous Ga–Zn oxide (Ga:Zn = 2:1)", "cell": {"name": "cell 4, site 104", "atoms_with_no_defect": "Ga48 Zn24 O96", "side_Å": 12.8, "film's_density_g/cm³": 5.08}, "charge": "0", "metals_about_the_vacant_site_in_the_perfect_film": "Ga2Zn", "atoms_within_4_Å_of_the_defect_or_described_below,_by_their_numbers_in_this_cell,_xyz_in_Å": "the vacant site: 0.00 0.00 0.00; Ga 47: 1.05 -0.38 -0.93; Ga 34: -1.01 1.03 -0.69; O 106: 1.47 -2.22 -0.81; O 117: -0.19 0.73 2.69; O 153: -2.67 0.94 0.29; O 81: 2.79 0.35 -0.75; O 102: -1.73 0.42 -2.35; O 87: 2.41 -0.44 1.81; O 116: 1.24 0.08 -2.79; O 99: -0.86 2.84 1.21; O 84: -0.76 2.85 -1.31; Zn 61: 1.00 -0.70 3.03; Ga 32: 3.01 1.03 0.92; Ga 13: 0.46 2.40 2.51; Ga 43: -0.31 0.70 -3.46; O 158: 2.06 2.43 1.62; Ga 17: -3.44 -0.70 0.73; O 139: -2.55 -1.09 2.30; O 136: 0.11 -2.45 2.78; Ga 16: -2.54 2.24 1.58; O 163: -3.27 -1.74 -0.75; Zn 70: -2.48 -1.37 -2.53; Ga 18: 0.62 -3.48 -1.85", "O": "atom 99", "is": "the most changed O within 4 Å", "neighbours_(and_how_many_O_each_metal_has)": "Ga at 1.83 Å (4 O), Ga at 1.88 Å (5 O), Ga at 1.91 Å (4 O)", "from_the_defect_Å": 3.2, "in_the_perfect_film": "Ga at 1.85 Å (4 O), Ga at 1.94 Å (5 O), Ga at 1.99 Å (4 O), Ga at 2.25 Å (5 O)", "moved_from_there_Å": 0.14, "initial-state_shift_in_r²SCAN_eV": -0.24, "of_which_the_change_from_the_perfect_film_eV": -0.46, "absorption_in_the_perfect_film": {"cross-section_in_Mb_at_every_0.5_eV_from_528_eV": {"r²SCAN, whole hole": "0.00 0.00 0.00 0.00 0.00 0.00 0.00 0.01 0.04 0.10 0.24 0.47 0.82 1.23 1.34 1.02 0.67 0.53 0.61 0.82 1.01 0.92 0.81 0.92 0.94 0.83 0.75 0.69 0.62 0.52 0.41 0.33 0.31 0.34 0.36 0.35 0.35 0.32 0.28 0.27 0.26", "r²SCAN, half a hole": "0.00 0.00 0.00 0.00 0.00 0.00 0.01 0.02 0.05 0.12 0.23 0.39 0.66 0.99 1.23 1.12 0.79 0.64 0.65 0.81 1.01 0.97 0.97 1.12 1.14 1.08 1.05 1.03 0.92 0.72 0.54 0.44 0.42 0.45 0.46 0.45 0.41 0.36 0.34 0.31 0.32", "LAK, whole hole": "0.00 0.00 0.00 0.00 0.00 0.00 0.00 0.01 0.05 0.12 0.25 0.47 0.80 1.18 1.28 0.97 0.64 0.53 0.61 0.81 0.97 0.86 0.76 0.87 0.88 0.79 0.73 0.67 0.61 0.51 0.41 0.35 0.33 0.34 0.35 0.34 0.34 0.30 0.27 0.26 0.25"}, "peaks_in_eV_(and_Mb)": {"r²SCAN, whole hole": "534.8 (1.36), 538.1 (1.01), 539.8 (0.96), 545.0 (0.36)", "r²SCAN, half a hole": "535.1 (1.24), 538.1 (1.02), 539.8 (1.15), 545.0 (0.46)", "LAK, whole hole": "534.8 (1.30), 538.0 (0.97), 539.7 (0.90)"}, "edge_eV": {"r²SCAN, whole hole": 533.03, "r²SCAN, half a hole": 533.08, "LAK, whole hole": 532.99}, "mean_energy_eV": {"r²SCAN, whole hole": 539.01, "r²SCAN, half a hole": 539.49, "LAK, whole hole": 539.02}}, "absorption_with_the_defect": {"cross-section_in_Mb_at_every_0.5_eV_from_528_eV": {"r²SCAN, whole hole": "0.00 0.00 0.00 0.00 0.00 0.00 0.00 0.02 0.06 0.13 0.26 0.49 0.79 0.99 0.96 0.81 0.64 0.53 0.64 0.89 1.06 0.98 0.88 0.85 0.87 0.84 0.75 0.68 0.57 0.50 0.45 0.42 0.41 0.41 0.39 0.35 0.33 0.30 0.31 0.32 0.32", "r²SCAN, half a hole": "0.00 0.00 0.00 0.00 0.00 0.00 0.02 0.04 0.08 0.15 0.27 0.47 0.66 0.75 0.87 0.86 0.64 0.55 0.62 0.82 1.02 1.06 1.00 0.99 1.09 1.10 1.07 0.97 0.82 0.70 0.60 0.54 0.53 0.52 0.47 0.43 0.39 0.37 0.37 0.37 0.39", "LAK, whole hole": "0.00 0.00 0.00 0.00 0.00 0.00 0.01 0.03 0.07 0.14 0.26 0.49 0.78 0.95 0.92 0.77 0.59 0.51 0.65 0.88 1.01 0.91 0.82 0.80 0.83 0.82 0.73 0.65 0.56 0.50 0.46 0.43 0.41 0.40 0.37 0.34 0.31 0.29 0.30 0.31 0.31"}, "peaks_in_eV_(and_Mb)": {"r²SCAN, whole hole": "534.6 (1.00), 538.0 (1.06)", "r²SCAN, half a hole": "535.2 (0.90), 538.4 (1.06), 540.2 (1.12)", "LAK, whole hole": "534.6 (0.96), 538.0 (1.01), 540.2 (0.84)"}, "edge_eV": {"r²SCAN, whole hole": 532.98, "r²SCAN, half a hole": 532.92, "LAK, whole hole": 532.96}, "mean_energy_eV": {"r²SCAN, whole hole": 539.26, "r²SCAN, half a hole": 539.72, "LAK, whole hole": 539.26}}, "change_from_the_perfect_film_eV": {"edge": {"r²SCAN, whole hole": -0.04, "r²SCAN, half a hole": -0.16, "LAK, whole hole": -0.03}, "mean energy": {"r²SCAN, whole hole": 0.25, "r²SCAN, half a hole": 0.24, "LAK, whole hole": 0.24}}, "run_times": ["r²SCAN ground state, with core levels and field gradients, in VASP, 2 runs (167 to 168 atoms): 624 to 762 s each on 16 vCPUs (AMD EPYC).", "r²SCAN single point with a core hole, and its absorption at that density, in VASP, 2 runs (167 to 168 atoms): 1,877 to 2,273 s each on 16 vCPUs (AMD EPYC).", "r²SCAN single point with half a core hole, and its absorption at that density, in VASP, 2 runs (167 to 168 atoms): 1,828 to 2,273 s each on 16 vCPUs (AMD EPYC).", "LAK single point with a core hole, and its absorption at that density, in VASP, 2 runs (167 to 168 atoms): 1,385 to 1,626 s each on 16 vCPUs (Intel Xeon).", "LAK ground state, with core levels and field gradients, in VASP, 2 runs (167 to 168 atoms): 586 to 626 s each on 16 vCPUs (AMD EPYC)."]}